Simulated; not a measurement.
{"property": "binding of a point defect to a dislocation", "host": "GaN", "host_structure": "wurtzite", "dislocation": "threading edge (a-type) dislocation", "burgers_vector": "1/3⟨11-20⟩, 3.18 Å long", "line": "[0001]", "glide_plane": "{1-100}", "form": "8 ring (rings as seen along the line), which in r²SCAN lies 0.12 eV/Å above the lowest form found", "defect": "Al in place of Ga", "series": ["Substitutes for Ga, and its vacancy, at the threading edge (a-type) dislocation (8 ring) in GaN, by defect", "Al in place of Ga at the dislocations of GaN, by dislocation"], "definition": "The defect's energy in the perfect crystal less that at its best place found at the core, each over the same cell without it, so that a positive value means attraction. The defect is defined by the atoms added and removed, and may take any shape. The main value has the Fermi level at the middle of each method's own gap, and on each side the charge that HSE06 makes stable there, among those found. The cores' own bands keep their filling.", "cell": "A periodic cell of 680 atoms, 10.4 Å long along the line, has two straight dislocations of opposite sign. Each lies 18 Å from the nearest other, and the cell was strained to cancel its mean stress, except along the line. One dislocation takes the defect.", "method": "Plane-wave PAW DFT in our DFT code, at 0 K, with no vibrations or spin–orbit coupling. Every run has a cutoff of 330 eV (the middle of its fade, and below the program's default for many elements) and Gaussian smearing of 0.01 eV. r²SCAN relaxed the structures, at its own lattice. The values in HSE06 and a dielectric-dependent r²SCAN hybrid (18.4% exact exchange, which is 1/ε∞ in r²SCAN) are single points on those. Each supercell's energy follows our DFT code's search for lower electronic states, magnetic ones included. The reference is a perfect supercell of 672 atoms with the same length along the line. Forces are under 0.02 eV/Å, at the k-point (¼, ¼, ¼). Charged cells have Kumagai and Oba's correction, with r²SCAN's static permittivity (a mean of 9.9), and the two cells are aligned by the potential at the atoms farthest from the cores. A charge counts only where our own test finds its carriers bound to the defect, and not spread through the cell or along a core. A carrier that only a hybrid's own relaxation would trap is missed.", "search": "At the core the learned potential PET-MAD made 61 relaxations, from unlike sites and from random leaps. At each charge of the main search another learned potential relaxed 41 starts. DFT relaxed 22 structures: the lowest of those and some sites picked for their strain or bonding, and at other charges its own lowest and some with a bond opened. The perfect crystal was searched likewise, with 3 in DFT.", "known_errors": "This kind of calculation missed its small check against measurements. In Si, r²SCAN binds neutral O 44% and neutral B 90% more strongly than measured, and neutral Au 53% more weakly, though measurements average over sites. A weaker check of sites, mostly against images of nitride alloys, passed with 9 of 10: in eight cases in GaN, AlN and diamond (four from one experiment) r²SCAN puts the solute on the observed side of the core, as its size alone would, and in GaN it picks the dislocation that gathers more Al, but not the one that gathers more Mg. Binding energies in other hosts, and the charge levels, are unchecked. In 15 repeats, a cell with 1.8 times the atoms changed r²SCAN's binding by 0.025 eV (3%) on average, and by up to 0.08 eV (20%) for a charged dopant in GaAs. In 5, a longer line changed it by 0.016 eV (1%) on average. In 29 random cases, two searches from different seeds, one twice as wide and neither with exchanges of atoms, gave main values within 0.05 eV in 25. For a vacancy and an interstitial in SiC they differed by 0.6 and 0.7 eV (19 and 66%). In 6 cases the energy at some charge differed by over 0.1 eV, so the other charges and the levels are less sure. On 67 bindings in 14 semiconductors, r²SCAN in VASP differed by 0.024 eV (2%) on average, and at most by 0.18 eV (43%), for Cu in InP. That leaves out five in which VASP ended in another spin state, and those in which it gave no value. In 58 tests of r²SCAN, PBEsol and RPBE on small cells, these settings gave forces within 0.5% of those at 600 eV with the default cores.", "doubts": ["Some of these results are doubtful; see the notes after them."], "charge": {"at_the_core": 0, "in_the_perfect_crystal": 0}, "binding_energy_eV": {"r²SCAN": 0.21, "HSE06": 0.23, "dielectric-dependent r²SCAN hybrid": 0.23}, "agreement": "All find attraction. They span 0.02 eV, or 9% of their mean size.", "by_charge": {"+2": {"r²SCAN at the core": "leaves holes in a band", "r²SCAN in the perfect crystal": "leaves holes in a band"}, "+1": {"r²SCAN at the core": "leaves holes in a band", "r²SCAN in the perfect crystal": "not calculated"}, "0": {"r²SCAN at the core": "4 N at 1.80–1.87 Å, 0.0 μB", "r²SCAN in the perfect crystal": "4 N at 1.89–1.90 Å, 0.0 μB", "binding_eV": {"r²SCAN": 0.21, "HSE06": 0.23}}, "−1": {"r²SCAN at the core": "4 N at 1.78–1.88 Å, 1.0 μB", "r²SCAN in the perfect crystal": "not calculated"}, "−2": {"r²SCAN at the core": "4 N at 1.76–1.88 Å, 0.0 μB, but not stable while the clean core is neutral, so the core itself may hold these carriers", "r²SCAN in the perfect crystal": "leaves electrons in a band"}}, "charge_levels": {"about": "Transitions between the charges that count, in eV above the perfect crystal's valence edge, so with no shallow, hydrogen-like ones. HSE06 has only the charges that r²SCAN makes stable, or nearly so, in or near its gap, at the core or in the crystal. The core's are given only within the window in which the clean core stays neutral, as judged by the clean array's bands and by opening or forming a bond to trap two carriers, with like trials of one. Here it's narrowed by a deeper trap, which separate runs found by relaxing a guest's charged form without the guest.", "r²SCAN": {"crystal's_gap": 2.37, "in_the_perfect_crystal": "none found", "window": [0.5, 2.03], "at_the_core": "none found", "binding_eV_with_the_Fermi_level_at_the_window's_ends": [0.21, 0.21]}, "HSE06": {"crystal's_gap": 3.21, "in_the_perfect_crystal": "none found", "window": [0.65, 2.76], "at_the_core": {"0/−1": 2.73}, "binding_eV_with_the_Fermi_level_at_the_window's_ends": [0.23, 0.27]}}, "by_place": {"about": "r²SCAN's binding at each unlike place that it relaxed, with the charge 0 there and in the perfect crystal.", "columns": ["x from the core's middle (Å)", "y", "the clean site's volume (% over the crystal's)", "nearest atoms", "binding (eV)"], "rows": [[1.4, -1.4, -8.3, "4 N at 1.80–1.87 Å", 0.21], [-1.5, -1.4, -8.0, "4 N at 1.80–1.88 Å", 0.19], [-1.6, -3.2, -7.3, "4 N at 1.84–1.87 Å", 0.14], [-0.1, -4.2, -5.1, "4 N at 1.85–1.88 Å", 0.12], [-12.0, 0.3, -1.0, "4 N at 1.88–1.90 Å", 0.02, "between the dislocations"], [-0.1, -0.7, 6.8, "3 N at 1.76–1.79 Å", -0.19], [-0.1, 2.4, 15.6, "4 N at 1.91–2.14 Å", -0.33]]}, "structures_in_r²SCAN": {"about": "Of the main states. Atoms are given in Å from the guest, with z along the line, and at the core y normal to {1-100}. The crystal's nearest neighbours are 1.95 Å apart. A Löwdin charge depends on its basis, and suits only a comparison of the two places.", "clean_core": {"period_ang": 5.18, "in_5.18_ang_of_line": {"rings_of_3_4_5_or_7_atoms": {}, "atoms_without_their_four_usual_neighbours": {"Ga bonded to 3 N": 1, "N bonded to 3 Ga": 1}}, "shortest_and_longest_bonds_ang": {"Ga–N": [1.82, 2.22]}, "least_and_greatest_bond_angle_deg": [90, 129]}, "at_the_core": {"ang_from_the_core's_middle": 2.0, "side": "the extra half-plane's (compressed)", "clean_site's_Voronoi_volume_percent_over_the_crystal's": -8.3, "clean_site's_neighbours": {"N": 4}, "electron's_potential_energy_at_the_clean_site_over_the_far_atoms'_eV": 0.33, "nearest_atoms": "4 N at 1.80–1.87 Å", "ang_off_its_site": 0.07, "host_atoms_that_moved_over_0.3_bonds": 6, "Lowdin_charge_e": 1.11, "moment_added_to_the_cell_muB": 0.0, "atoms": ["Al 0.00 0.00 0.00", "N -1.36 1.00 -0.63", "N 1.38 1.04 -0.65", "N 0.03 -0.07 1.86", "N 0.03 -1.76 -0.63", "Ga -2.89 0.16 0.01", "Ga -1.39 0.77 -2.43", "Ga 1.04 2.72 0.13", "Ga 2.96 0.22 0.03", "Ga -1.49 -2.71 0.02", "Ga 1.55 -2.68 0.02", "Ga 1.37 1.10 -2.57", "Ga 1.37 1.09 2.60", "Ga 0.03 -1.84 -2.55", "Ga -1.38 0.77 2.73", "Ga 0.04 -1.84 2.61", "N 0.03 -0.07 -3.27", "N 2.99 -1.59 -0.63", "N -2.96 -1.68 -0.64"]}, "in_the_perfect_crystal": {"nearest_atoms": "4 N at 1.89–1.90 Å", "ang_off_its_site": 0.0, "host_atoms_that_moved_over_0.3_bonds": 0, "Lowdin_charge_e": 1.11, "moment_added_to_the_cell_muB": 0.0, "relaxation_volume_from_the_cell's_pressure_ang3": -2.0, "atoms": ["Al 0.00 0.00 0.00", "N 1.55 -0.90 -0.62", "N -1.55 -0.90 -0.62", "N 0.00 1.79 -0.62", "N 0.00 0.00 1.90", "Ga -1.59 -0.92 -2.58", "Ga 1.59 -0.92 -2.58", "Ga 0.00 1.83 -2.58", "Ga 1.58 -0.91 2.59", "Ga -1.58 -0.91 2.59", "Ga 0.00 1.83 2.59", "Ga -1.59 -2.75 0.00", "Ga -1.59 2.75 0.00", "Ga -3.17 0.00 0.00", "Ga 3.17 0.00 0.00", "Ga 1.59 -2.75 0.00", "Ga 1.59 2.75 0.00", "N 0.00 0.00 -3.23"]}}, "notes_on_the_results": {"doubts": ["With the guest replaced by Ga again, the dislocation relaxed up to 0.29 eV below the clean cell in r²SCAN. In every method such a fall is taken off the binding of each state whose core has changed in that way, which for the main one is 0.29 eV in r²SCAN, 0.48 eV in HSE06 and 0.87 eV in the dielectric-dependent r²SCAN hybrid. A state that is only about halfway there is unsure by the whole fall, and a level includes any difference between its two charges' falls.", "Atoms over two bonds from the defect moved by up to 0.7 Å, so the core has shifted or been rebuilt, and the value holds for one defect in each 10 Å of line."]}, "run_times": ["r²SCAN relaxation of the host alone in the dipole's cell, with a search for lower electronic states, in our DFT code (680 atoms): 1,029 s on 32 vCPUs (AMD EPYC).", "a search of a defect's sites and shapes, with the learned potential PET-MAD, 2 runs (672 to 680 atoms): 170 to 318 s each on 16 vCPUs (AMD EPYC).", "r²SCAN relaxation of the defect in the dipole's cell, with a search for lower electronic states, in our DFT code, 8 runs (680 atoms): 723 to 2,503 s each on 32 vCPUs (AMD EPYC, Intel Xeon).", "relaxations with a learned potential, and not DFT, 8 runs (672 to 680 atoms): 7 to 12 s each on one shared H100.", "r²SCAN relaxation of the defect in the dipole's cell, with a search for lower electronic states, in our DFT code, 14 runs (680 atoms): 42 to 333 s each on one H100.", "r²SCAN relaxation of the host after the guest has left, in the dipole's cell, with a search for lower electronic states, in our DFT code, 4 runs (680 atoms): 40 to 53 s each on one H100.", "HSE06 single point of the defect in the dipole's cell, with a search for lower electronic states, in our DFT code, 3 runs (680 atoms): 87 to 91 s each on one H100.", "HSE06 single point of the host alone in the dipole's cell, with a search for lower electronic states, in our DFT code (680 atoms): 77 s on one H200.", "HSE06 single point of the host after the guest has left, in the dipole's cell, with a search for lower electronic states, in our DFT code (680 atoms): 86 s on one H100.", "r²SCAN relaxation of carriers that the clean core traps, in the dipole's cell, with a search for lower electronic states, in our DFT code, 2 runs (680 atoms): 3,060 to 13,334 s each on 32 vCPUs (AMD EPYC).", "r²SCAN relaxation of carriers that the clean core traps, in the dipole's cell, with a search for lower electronic states, in our DFT code, 7 runs (680 atoms): 47 to 89 s each on one H100.", "HSE06 single point of carriers that the clean core traps, in the dipole's cell, with a search for lower electronic states, in our DFT code (680 atoms): 86 s on one H100.", "dielectric-dependent r²SCAN hybrid single point of the defect in the dipole's cell, with a search for lower electronic states, in our DFT code (680 atoms): 109 s on one H100.", "dielectric-dependent r²SCAN hybrid single point of the host alone in the dipole's cell, with a search for lower electronic states, in our DFT code (680 atoms): 110 s on one H100.", "dielectric-dependent r²SCAN hybrid single point of the host after the guest has left, in the dipole's cell, with a search for lower electronic states, in our DFT code (680 atoms): 110 s on one H100.", "r²SCAN relaxation of the host alone in the perfect supercell, with a search for lower electronic states, in our DFT code (672 atoms): 531 s on 32 vCPUs (AMD EPYC).", "r²SCAN relaxation of the defect in the perfect supercell, with a search for lower electronic states, in our DFT code, 3 runs (672 atoms): 623 to 859 s each on 32 vCPUs (AMD EPYC).", "HSE06 single point of the defect in the perfect supercell, with a search for lower electronic states, in our DFT code (672 atoms): 79 s on one H200.", "HSE06 single point of the host alone in the perfect supercell, with a search for lower electronic states, in our DFT code (672 atoms): 81 s on one H100.", "dielectric-dependent r²SCAN hybrid single point of the defect in the perfect supercell, with a search for lower electronic states, in our DFT code (672 atoms): 106 s on one H200.", "dielectric-dependent r²SCAN hybrid single point of the host alone in the perfect supercell, with a search for lower electronic states, in our DFT code (672 atoms): 99 s on one H200."]}